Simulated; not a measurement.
{"series": "Si on Sn in Zn₂SnO₄", "what_changes": "the dopant's concentration, and with it the shape of its ordered array", "about": "These values are gathered from the members' own records, and the series may have further members that aren't given here. A pair of members is compared in the methods that have both. The methods disagree on it if two put it in opposite orders, each by more than any stated margin, and it's otherwise too close to tell if one is within that margin. Signs are counted likewise. A percentage is null where the mean size is within the margin. Agreement between methods doesn't show that they're right.", "quantities": [{"quantity": "free electrons for each dopant, with holes negative", "methods_and_checks": ["Plane-wave PAW calculations in VASP 6.6.1 (our patched build) of ordered supercells with the undoped lattice, on r²SCAN's structures (with rVV10 in a layered host), with no spin–orbit coupling. Our own script unfolds their bands onto the host's."], "members": [{"member": "6.25% of the Sn sites (7.7×10²⁰ cm⁻³)", "note": "In r²SCAN, TASK and LAK other states lie between the host's edges, so the cell's own gap is narrower.", "r²SCAN": 0.0, "TASK": 0.0, "LAK": 0.0}, {"member": "12.5% of the Sn sites (1.5×10²¹ cm⁻³)", "note": "In HSE06, r²SCAN, TASK and LAK other states lie between the host's edges, so the cell's own gap is narrower.", "HSE06": 0.0, "r²SCAN": 0.0, "TASK": 0.0, "LAK": 0.0}, {"member": "25% of the Sn sites (3.1×10²¹ cm⁻³)", "note": "In HSE06, r²SCAN, TASK and LAK other states lie between the host's edges, so the cell's own gap is narrower.", "HSE06": 0.0, "r²SCAN": 0.0, "TASK": 0.0, "LAK": 0.0}], "agreement": {"margin": 0.15, "all methods": {"on_each_member's_sign": {"agree": 0, "disagree": 0, "too_close_to_tell": 3}, "on_each_pair's_order": {"agree": 0, "disagree": 0, "too_close_to_tell": 3}}, "TASK against r²SCAN": {"on_each_member's_sign": {"agree": 0, "disagree": 0, "too_close_to_tell": 3}, "on_each_pair's_order": {"agree": 0, "disagree": 0, "too_close_to_tell": 3}, "mean_difference": 0.0, "mean_absolute_difference_as_percent_of_the_mean_size": null, "mean_absolute_difference_in_changes_between_members_as_percent_of_their_mean_size": null}, "LAK against r²SCAN": {"on_each_member's_sign": {"agree": 0, "disagree": 0, "too_close_to_tell": 3}, "on_each_pair's_order": {"agree": 0, "disagree": 0, "too_close_to_tell": 3}, "mean_difference": 0.0, "mean_absolute_difference_as_percent_of_the_mean_size": null, "mean_absolute_difference_in_changes_between_members_as_percent_of_their_mean_size": null}, "HSE06 against r²SCAN": {"on_each_member's_sign": {"agree": 0, "disagree": 0, "too_close_to_tell": 2}, "on_each_pair's_order": {"agree": 0, "disagree": 0, "too_close_to_tell": 1}, "mean_difference": 0.0, "mean_absolute_difference_as_percent_of_the_mean_size": null, "mean_absolute_difference_in_changes_between_members_as_percent_of_their_mean_size": null}}}, {"quantity": "the gap between the cell's own filled and empty bands, at the undoped lattice, in eV", "methods_and_checks": ["Plane-wave PAW calculations in VASP 6.6.1 (our patched build) of ordered supercells with the undoped lattice, on r²SCAN's structures (with rVV10 in a layered host), with no spin–orbit coupling. Our own script unfolds their bands onto the host's. It's over the k-points that were run, and counts the dopant's own bands. It's negative where they overlap, and isn't given where the carriers are clearly free or a band is partly filled."], "members": [{"member": "6.25% of the Sn sites (7.7×10²⁰ cm⁻³)", "note": "In r²SCAN, TASK and LAK other states lie between the host's edges, so the cell's own gap is narrower.", "r²SCAN": 1.928, "TASK": 2.826, "LAK": 2.179}, {"member": "12.5% of the Sn sites (1.5×10²¹ cm⁻³)", "note": "In HSE06, r²SCAN, TASK and LAK other states lie between the host's edges, so the cell's own gap is narrower.", "HSE06": 3.085, "r²SCAN": 1.901, "TASK": 2.804, "LAK": 2.143}, {"member": "25% of the Sn sites (3.1×10²¹ cm⁻³)", "note": "In HSE06, r²SCAN, TASK and LAK other states lie between the host's edges, so the cell's own gap is narrower.", "HSE06": 2.999, "r²SCAN": 1.839, "TASK": 2.765, "LAK": 2.067}], "agreement": {"margin": 0.01, "all methods": {"on_each_member's_sign": {"agree": 3, "disagree": 0}, "on_each_pair's_order": {"agree": 3, "disagree": 0}}, "TASK against r²SCAN": {"on_each_member's_sign": {"agree": 3, "disagree": 0}, "on_each_pair's_order": {"agree": 3, "disagree": 0}, "mean_difference": 0.909, "mean_absolute_difference_as_percent_of_the_mean_size": 48.1, "mean_absolute_difference_in_changes_between_members_as_percent_of_their_mean_size": 31.5}, "LAK against r²SCAN": {"on_each_member's_sign": {"agree": 3, "disagree": 0}, "on_each_pair's_order": {"agree": 3, "disagree": 0}, "mean_difference": 0.24, "mean_absolute_difference_as_percent_of_the_mean_size": 12.7, "mean_absolute_difference_in_changes_between_members_as_percent_of_their_mean_size": 25.8}, "HSE06 against r²SCAN": {"on_each_member's_sign": {"agree": 2, "disagree": 0}, "on_each_pair's_order": {"agree": 1, "disagree": 0}, "mean_difference": 1.17, "mean_absolute_difference_as_percent_of_the_mean_size": 62.7, "mean_absolute_difference_in_changes_between_members_as_percent_of_their_mean_size": 38.7}}}, {"quantity": "the change in the gap between the host's band edges, at the undoped lattice, in eV", "methods_and_checks": ["Plane-wave PAW calculations in VASP 6.6.1 (our patched build) of ordered supercells with the undoped lattice, on r²SCAN's structures (with rVV10 in a layered host), with no spin–orbit coupling. Our own script unfolds their bands onto the host's. None of these functionals has the carriers' dynamical screening, which narrows a real doped crystal's gap, and only the hybrid has part of their exchange. The gap's narrowing by carriers missed our check: for Si in β-Ga₂O₃ and Zn in GaAs, HSE06 gave only about 12% of that inferred from measurements, and the meta-GGAs about 5%. It missed our check on the differences between one host's dopants. The array's shape matters. For 147 dopants in two shapes of cell, scaled to one concentration, r²SCAN's change of gap differed by a median of 0.012 eV (28% of it), and for one in ten by over 0.04 eV, or more than its own size. The edges are the host's own, at 0.56 of the way from Γ to Z and at Γ, and each is the mean of any states that the dopant splits, at one k-point of the cell. Its own states, a split-off one or another valley may lie further into the gap."], "members": [{"member": "6.25% of the Sn sites (7.7×10²⁰ cm⁻³)", "note": "In r²SCAN, TASK and LAK other states lie between the host's edges, so the cell's own gap is narrower.", "r²SCAN": -0.002, "TASK": 0.007, "LAK": -0.009}, {"member": "12.5% of the Sn sites (1.5×10²¹ cm⁻³)", "note": "In HSE06, r²SCAN, TASK and LAK other states lie between the host's edges, so the cell's own gap is narrower.", "HSE06": -0.012, "r²SCAN": 0.0, "TASK": 0.017, "LAK": -0.015}, {"member": "25% of the Sn sites (3.1×10²¹ cm⁻³)", "note": "In HSE06, r²SCAN, TASK and LAK other states lie between the host's edges, so the cell's own gap is narrower.", "HSE06": -0.011, "r²SCAN": 0.01, "TASK": 0.051, "LAK": -0.018}], "agreement": {"margin": 0.01, "all methods": {"on_each_member's_sign": {"agree": 0, "disagree": 2, "too_close_to_tell": 1}, "on_each_pair's_order": {"agree": 0, "disagree": 0, "too_close_to_tell": 3}}, "TASK against r²SCAN": {"on_each_member's_sign": {"agree": 0, "disagree": 0, "too_close_to_tell": 3}, "on_each_pair's_order": {"agree": 1, "disagree": 0, "too_close_to_tell": 2}, "mean_difference": 0.0223, "mean_absolute_difference_as_percent_of_the_mean_size": null, "mean_absolute_difference_in_changes_between_members_as_percent_of_their_mean_size": null}, "LAK against r²SCAN": {"on_each_member's_sign": {"agree": 0, "disagree": 0, "too_close_to_tell": 3}, "on_each_pair's_order": {"agree": 0, "disagree": 0, "too_close_to_tell": 3}, "mean_difference": -0.0167, "mean_absolute_difference_as_percent_of_the_mean_size": null, "mean_absolute_difference_in_changes_between_members_as_percent_of_their_mean_size": null}, "HSE06 against r²SCAN": {"on_each_member's_sign": {"agree": 0, "disagree": 0, "too_close_to_tell": 2}, "on_each_pair's_order": {"agree": 0, "disagree": 0, "too_close_to_tell": 1}, "mean_difference": -0.0165, "mean_absolute_difference_as_percent_of_the_mean_size": null, "mean_absolute_difference_in_changes_between_members_as_percent_of_their_mean_size": null}}}, {"quantity": "the change in the gap once the lattice is free, in eV", "methods_and_checks": ["Plane-wave PAW calculations in VASP 6.6.1 (our patched build) of ordered supercells with the undoped lattice, on r²SCAN's structures (with rVV10 in a layered host), with no spin–orbit coupling. Our own script unfolds their bands onto the host's. None of these functionals has the carriers' dynamical screening, which narrows a real doped crystal's gap, and only the hybrid has part of their exchange. The gap's narrowing by carriers missed our check: for Si in β-Ga₂O₃ and Zn in GaAs, HSE06 gave only about 12% of that inferred from measurements, and the meta-GGAs about 5%. It missed our check on the differences between one host's dopants. The array's shape matters. For 147 dopants in two shapes of cell, scaled to one concentration, r²SCAN's change of gap differed by a median of 0.012 eV (28% of it), and for one in ten by over 0.04 eV, or more than its own size. The edges are the host's own, at 0.56 of the way from Γ to Z and at Γ, and each is the mean of any states that the dopant splits, at one k-point of the cell. Its own states, a split-off one or another valley may lie further into the gap. To that is added the undoped host's change of gap, in r²SCAN, under the strain that would free the doped cell."], "members": [{"member": "6.25% of the Sn sites (7.7×10²⁰ cm⁻³)", "note": "In r²SCAN, TASK and LAK other states lie between the host's edges, so the cell's own gap is narrower.", "r²SCAN": 0.042, "TASK": 0.051, "LAK": 0.035}, {"member": "12.5% of the Sn sites (1.5×10²¹ cm⁻³)", "note": "In HSE06, r²SCAN, TASK and LAK other states lie between the host's edges, so the cell's own gap is narrower.", "HSE06": 0.077, "r²SCAN": 0.088, "TASK": 0.106, "LAK": 0.074}, {"member": "25% of the Sn sites (3.1×10²¹ cm⁻³)", "note": "In HSE06, r²SCAN, TASK and LAK other states lie between the host's edges, so the cell's own gap is narrower.", "HSE06": 0.162, "r²SCAN": 0.184, "TASK": 0.225, "LAK": 0.155}], "agreement": {"margin": 0.01, "all methods": {"on_each_member's_sign": {"agree": 3, "disagree": 0}, "on_each_pair's_order": {"agree": 3, "disagree": 0}}, "TASK against r²SCAN": {"on_each_member's_sign": {"agree": 3, "disagree": 0}, "on_each_pair's_order": {"agree": 3, "disagree": 0}, "mean_difference": 0.0227, "mean_absolute_difference_as_percent_of_the_mean_size": 21.7, "mean_absolute_difference_in_changes_between_members_as_percent_of_their_mean_size": 22.5}, "LAK against r²SCAN": {"on_each_member's_sign": {"agree": 3, "disagree": 0}, "on_each_pair's_order": {"agree": 3, "disagree": 0}, "mean_difference": -0.0167, "mean_absolute_difference_as_percent_of_the_mean_size": 15.9, "mean_absolute_difference_in_changes_between_members_as_percent_of_their_mean_size": 15.5}, "HSE06 against r²SCAN": {"on_each_member's_sign": {"agree": 2, "disagree": 0}, "on_each_pair's_order": {"agree": 1, "disagree": 0}, "mean_difference": -0.0165, "mean_absolute_difference_as_percent_of_the_mean_size": 12.1, "mean_absolute_difference_in_changes_between_members_as_percent_of_their_mean_size": 11.5}}}, {"quantity": "the lattice's mean linear strain over the dopants' density, in Å³", "methods_and_checks": ["r²SCAN in VASP 6.6.1 (our patched build): the stress of an ordered supercell, relaxed at the undoped lattice, over the host's stiffness. Against measured lattices, for 17 dopants in Si, Ge, diamond, GaAs, GaSb and two oxides, the median error in the strain over the dopants' density was 0.25 Å³, or 9%, with every sign right, which passed our check. In those oxides, Nb's in SrTiO₃ was 1% too large, and Sn's in In₂O₃ 37% too small. It has no layered host."], "members": [{"member": "6.25% of the Sn sites (7.7×10²⁰ cm⁻³)", "note": "In r²SCAN, TASK and LAK other states lie between the host's edges, so the cell's own gap is narrower.", "r²SCAN": -4.52}, {"member": "12.5% of the Sn sites (1.5×10²¹ cm⁻³)", "note": "In HSE06, r²SCAN, TASK and LAK other states lie between the host's edges, so the cell's own gap is narrower.", "r²SCAN": -4.53}, {"member": "25% of the Sn sites (3.1×10²¹ cm⁻³)", "note": "In HSE06, r²SCAN, TASK and LAK other states lie between the host's edges, so the cell's own gap is narrower.", "r²SCAN": -4.33}]}]}